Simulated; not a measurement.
{"formula": "Li2BeH4", "space_group": "P2_1/c", "property": "Bader charges", "method": {"name": "r²SCAN, with Bader's analysis of the density", "program": "our DFT code", "known_error": "In our tests on over 100 crystals, our DFT code's and VASP's mean charges of an element differed by 0.01 e in the median, and by about 0.3 e at most, in perchlorates, where our DFT code's match a calculation with all the electrons."}, "notes": ["A Bader charge is not an oxidation state: in a salt it's usually smaller, and in an alloy it also counts how the atoms share the space.", "Our own script averages the atoms' charges, and gives any maximum of the density on a bond between two like atoms of a non-metal or metalloid to those atoms.", "The remaining notes are on the crystal's structure and ground state.", "The gap in r²SCAN is typically 20 to 30% too narrow, by our tests."], "caution": "The crystal's structure or ground state is in some doubt; see the notes after the results.", "values": {"mean_charges_e": {"Li": 0.89, "Be": 1.62, "H": -0.85}, "mean_basin_volumes_Å3": {"Li": 3.6, "Be": 2.1, "H": 12.4}}, "structure": {"cell": {"a": 6.959, "b": 8.258, "c": 8.187, "beta": 92.92}, "sites": [["Li", "4e", 0.0807, 0.073, 0.2943], ["Li", "4e", 0.1822, 0.0749, 0.9414], ["Li", "4e", 0.3422, 0.0902, 0.5906], ["Li", "4e", 0.379, 0.7151, 0.5888], ["Be", "4e", 0.0158, 0.7068, 0.9349], ["Be", "4e", 0.4663, 0.0696, 0.2001], ["H", "4e", 0.0395, 0.1302, 0.7165], ["H", "4e", 0.0517, 0.6248, 0.4093], ["H", "4e", 0.1509, 0.2032, 0.4703], ["H", "4e", 0.1678, 0.6277, 0.027], ["H", "4e", 0.2824, 0.4954, 0.6504], ["H", "4e", 0.4014, 0.0585, 0.8259], ["H", "4e", 0.4733, 0.0921, 0.374], ["H", "4e", 0.4868, 0.717, 0.3781]], "relaxed_in": "r²SCAN", "starting_structure": "a measured one, of the deuterated compound, from the Crystallography Open Database"}, "ground_state": {"method": "r²SCAN", "program": "our DFT code", "energy_above_hull_meV_per_atom": 0, "magnetic_order": "none"}, "notes_on_the_results": {"notes": ["The remaining notes are on the crystal's structure and ground state.", "Learned potentials relaxed some other structures of this formula and put them higher, and DFT didn't calculate them, so one may still be lower."]}, "run_times": {"this_property": ["Our DFT code, r²SCAN single point with Bader charges (56 atoms, 90 k-points): 16 s on 16 vCPUs (AMD EPYC)."]}}